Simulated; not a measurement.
{"formula": "Mg4Zn3", "space_group": "I4/mmm", "property": "orbital make-up of the electronic states", "method": {"name": "r²SCAN, with Löwdin's projections of the states", "program": "our DFT code", "known_error": "In our tests on 61 crystals, our DFT code and VASP agreed within 0.05 eV on a centre and 1 point on a share nine times in ten, but another choice of orbitals often changes a share by 10 to 60% of itself, and typically moves a centre by 0.1 eV, or by 0.3 for an early metal's d and 0.7 for a metal's p."}, "notes": ["Our DFT code projects the states on free atoms' orbitals, made orthogonal by Löwdin's method, and our own script averages over energy, so counts and shares are approximate.", "A shell's centre is the mean energy of the middle 80% of its filled states, over all its element's atoms, and its marks are the means around their 10% and 90% points. Its count includes its share of the bonds, so a formally empty shell has one too.", "In our tests against measurement (in arXiv:1505.05245 and arXiv:2007.11150), r²SCAN put the d states of Zn and Cd 1.6 to 3.2 eV too high.", "Energies are from the Fermi level, and states are counted down to −17 eV. A shell may have gaps between its marks, so its centre is a mean and needn't be a level. Weight in a distant band can pull a mark far out, and the centre too.", "Densities of states are of both spins, and are converged to about 5%, except beside narrow peaks and in dips. Those at the Fermi level are averaged over about 0.1 eV, so beside a steep edge they take in its tail."], "caution": "Some of these results are doubtful; see the notes after them.", "structure": {"cell": {"a": 3.108, "c": 26.715}, "sites": [["Mg", "4e", 0, 0, 0.1544], ["Mg", "4e", 0, 0, 0.4335], ["Zn", "2a", 0, 0, 0], ["Zn", "4e", 0, 0, 0.2771]], "relaxed_in": "r²SCAN", "starting_structure": "a calculated one from the Alexandria database"}, "values": {"filled_shells": {"Zn 3d": {"electrons_per_atom": 10.0, "centre_eV": -7.81, "lower_mark_eV": -8.3, "upper_mark_eV": -7.5}}, "states_at_the_fermi_level_per_eV_per_atom": 0.3, "mean_states_per_eV_per_atom_in_ranges_from_the_fermi_level": {"−1.5 to 0 eV": 0.31, "−0.3 to 0 eV": 0.31, "0 to 0.3 eV": 0.31, "0 to 1.5 eV": 0.35}, "shares_at_the_fermi_level_percent": {"Zn 3d": 1, "the rest": 99}, "states_at_the_fermi_level_per_eV_per_atom_of_its_element": {"Zn 3d": 0.005}}, "ground_state": {"method": "r²SCAN", "program": "our DFT code", "energy_above_hull_meV_per_atom": 82, "magnetic_order": "none"}, "notes_on_the_results": {"notes": ["Within 1.5 eV of the Fermi level the density of states, per eV and atom and averaged over about 0.1 eV, is highest (0.41) at the upper end of that range. Within 1.5 eV of the Fermi level it is lowest (0.26) at −1.20 eV.", "The rest of the states lies in shells that aren't named, such as most elements' outer s, or in no orbital, as between the atoms. At the Fermi level it is so large that the named shells are a poor description. Most metals' empty p shells aren't projected on, so their neighbours' counts and shares take in part of that weight.", "The remaining notes are on the crystal's structure and ground state.", "Another structure of this formula, one from Alexandria in space group P6/mmm, lies 49 meV per atom below the crystal."]}, "run_times": {"this_property": ["Our DFT code, r²SCAN single point with density of states (7 atoms, 12×12×12 k-mesh, 21×21×21 k-mesh for the density of states): 28 s on 16 vCPUs (Intel Xeon)."]}}